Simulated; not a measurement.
{"formula": "Co2GaAl", "space_group": "Fm-3m", "property": "orbital make-up of the electronic states", "method": {"name": "r²SCAN, with Löwdin's projections of the states", "program": "our DFT code", "known_error": "In our tests on 61 crystals, our DFT code and VASP agreed within 0.05 eV on a centre and 1 point on a share nine times in ten, but another choice of orbitals often changes a share by 10 to 60% of itself, and typically moves a centre by 0.1 eV, or by 0.3 for an early metal's d and 0.7 for a metal's p."}, "notes": ["Our DFT code projects the states on free atoms' orbitals, made orthogonal by Löwdin's method, and our own script averages over energy, so counts and shares are approximate.", "A shell's centre is the mean energy of the middle 80% of its filled states, over all its element's atoms, and its marks are the means around their 10% and 90% points. Its count includes its share of the bonds, so a formally empty shell has one too.", "Energies are from the Fermi level, and states are counted down to −12 eV, or −17 for Ga 4s, Ga 4p and Al 3p. A shell may have gaps between its marks, so its centre is a mean and needn't be a level. Weight in a distant band can pull a mark far out, and the centre too.", "Densities of states are of both spins, and are converged to about 5%, except beside narrow peaks and in dips. Those at the Fermi level are averaged over about 0.1 eV, so beside a steep edge they take in its tail.", "The rest of the states lies in shells that aren't named, such as most elements' outer s, or in no orbital, as between the atoms. Most metals' empty p shells aren't projected on, so their neighbours' counts and shares take in part of that weight.", "The remaining notes are on the crystal's structure and ground state.", "r²SCAN puts the magnetic metals Cr, Fe and Co too low in energy beside many of their compounds, so one that has been made can seem unstable, most of all where that element is among its competing phases.", "r²SCAN can give a metal moments that are too large, or that the real one lacks, and can choose the wrong order."], "caution": "The crystal's structure or ground state is in some doubt; see the notes after the results.", "values": {"filled_shells": {"Co 3d": {"electrons_per_atom": 8.0, "centre_eV": -2.08, "lower_mark_eV": -4.1, "upper_mark_eV": -1.0}, "Ga 4s": {"electrons_per_atom": 1.0, "centre_eV": -8.11, "lower_mark_eV": -10.7, "upper_mark_eV": -4.9}, "Ga 4p": {"electrons_per_atom": 2.4, "centre_eV": -4.66, "lower_mark_eV": -8.3, "upper_mark_eV": -1.8}, "Al 3p": {"electrons_per_atom": 2.3, "centre_eV": -4.75, "lower_mark_eV": -9.5, "upper_mark_eV": -1.6}}, "states_at_the_fermi_level_per_eV_per_atom": 0.21, "mean_states_per_eV_per_atom_in_ranges_from_the_fermi_level": {"−1.5 to 0 eV": 0.96, "−0.3 to 0 eV": 0.2, "0 to 0.3 eV": 0.26, "0 to 1.5 eV": 0.49}, "shares_at_the_fermi_level_percent": {"Co 3d": 72, "Ga 4p": 11, "Al 3p": 9, "Ga 4s": 1, "the rest": 8}, "states_at_the_fermi_level_per_eV_per_atom_of_its_element": {"Co 3d": 0.31, "Ga 4s": 0.007, "Ga 4p": 0.09, "Al 3p": 0.073}}, "structure": {"cell": {"a": 5.69}, "sites": [["Co", "8c", 0.25, 0.25, 0.25], ["Ga", "4a", 0, 0, 0], ["Al", "4b", 0.5, 0.5, 0.5]], "relaxed_in": "r²SCAN", "starting_structure": "a calculated one from the Alexandria database"}, "ground_state": {"method": "r²SCAN", "program": "our DFT code", "energy_above_hull_meV_per_atom": 2, "magnetic_order": "antiferromagnetic"}, "notes_on_the_results": {"notes": ["Within 1.5 eV of the Fermi level the density of states, per eV and atom and averaged over about 0.1 eV, is highest (2.46) at the lower end of that range. Within 1.5 eV of the Fermi level it is lowest (0.20) at −0.10 eV.", "The remaining notes are on the crystal's structure and ground state.", "In its magnetic order, a distortion strains the crystal by up to 2.2%, which is averaged out in the structure that is given."]}, "run_times": {"this_property": ["Our DFT code, r²SCAN single point with density of states (8 atoms, 486 k-points, 3,179-point k-mesh for the density of states, spin-polarised): 19 s on 16 vCPUs (AMD EPYC)."]}}